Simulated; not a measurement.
{"formula": "Ag2BiSbSe4", "space_group": "Imma", "property": "point defect", "of": {"defect": "F on Se's site", "site": ["Se", "8i", 0.2419, 0.25, 0.0007]}, "method": {"name": "r²SCAN supercell at one k-point, searched from several starting structures in PBEsol, corrected for its size, and set against HSE06's band edges", "program": "VASP 6.6.1, with our DFT code for the band edges and the permittivity, and pydefect 0.10.1 for the correction"}, "notes": ["F₂ is taken as no richer than at 1000 K and 1 bar, and all else is at 0 K.", "The remaining notes are on the crystal's structure and ground state.", "r²SCAN puts Cu's and Ag's filled d levels too high, so such a compound's gap is typically 0.6 to 1.1 eV too narrow, and can close."], "caution": "Some of these results are doubtful; see the notes after them.", "values": {"host_band_gap_eV": 0.66, "stable_charges": [1, -1], "further_charges_may_be_stable": true, "transition_levels": [{"charges": "+1/-1", "above_valence_band_eV": 0.63, "below_conduction_band_eV": 0.03}], "formation_energy_with_fermi_level_at_valence_band_top_eV": {"+1": 0.55, "-1": 1.81}, "formation_energy_with_fermi_level_in_mid_gap_eV": 0.87, "growth_for_these_energies": {"favours_the_defect": "most", "chemical_potentials_from_elements_at_0_K_eV": {"F": -3.33, "Se": -0.42}, "in_equilibrium_with": ["the phases into which the crystal would decompose, in its place", "elemental Ag", "solid AgBiSe₂ from the Materials Project", "solid BiF₃ from the Materials Project", "solid Bi₂Se₃ from the Materials Project"]}}, "structure": {"cell": {"a": 8.181, "b": 8.224, "c": 11.604}, "sites": [["Ag", "4a", 0, 0, 0], ["Ag", "4c", 0.25, 0.25, 0.25], ["Bi", "4b", 0, 0, 0.5], ["Sb", "4d", 0.25, 0.25, 0.75], ["Se", "8h", 0, 0.0015, 0.246], ["Se", "8i", 0.2419, 0.25, 0.0007]], "relaxed_in": "r²SCAN", "starting_structure": "a calculated one from the Alexandria database"}, "ground_state": {"method": "r²SCAN", "program": "our DFT code", "energy_above_hull_meV_per_atom": 18, "magnetic_order": "none"}, "notes_on_the_results": {"notes": ["Charges from +1 to −1 were calculated, in a supercell of 64 atoms whose images lie 11.6 Å apart. There, at one mean-value k-point, away from Γ, VASP relaxed twelve defect structures with PBEsol, and then, with r²SCAN, the best at each charge that the defect held. A relaxation stops, often at its first step in the second functional, once it is predicted to gain under 4 meV more in the first or 8 meV in the second, and that gain is counted. One that runs out of steps may have up to 50 meV left. The size correction (after Kumagai and Oba) uses a static permittivity of 80 to over 200 by axis. Of two sites it is on the one that is lowest at a charge of +1, by 0.06 eV in PBEsol. Its other charges were started only there, and on another site its levels may differ.", "Aligned by the mean electrostatic potential, HSE06's valence-band top lies 0.22 eV below r²SCAN's, and its conduction-band bottom 0.07 eV above r²SCAN's, whose gap is 0.37 eV with the supercell's settings. These values leave out spin–orbit coupling, which narrows the ground state's gap by 0.08 eV. Unless it is said below, a deep level stays put while those edges move, so its depth changes by that edge's shift.", "The level (+1/−1) takes more than one electron at once, but there the charge 0 lies 0.03 eV higher by a hydrogen-like estimate, so near that a negative U isn't shown.", "At a charge of +1, it has 2 Bi at 2.40 to 2.45 Å and 1 Sb at 2.69 Å, where Se had 3 Ag at 2.85 to 2.89 Å, 1 Sb at 2.91 Å and 2 Bi at 2.95 Å (of which 3 Ag are now 3.37 to 3.61 Å away), and lies 0.7 Å off the site. At a charge of −1, it has 1 Bi at 2.31 Å and 2 Ag at 2.38 to 2.59 Å, where Se had 3 Ag at 2.85 to 2.89 Å, 1 Sb at 2.91 Å and 2 Bi at 2.95 Å (of which 1 Ag is now 3.76 Å away, 1 Bi is now 3.27 Å away and 1 Sb is now 3.47 Å away), and lies 1.1 Å off the site.", "These energies put the crystal 18 meV per atom above its competing phases of other formulas, which is within the functional's error, so it is taken as level with them, which narrows the chemical potentials' range or fixes them.", "The level (+1/−1) lies so near the conduction-band bottom that the charge −1 may not be stable. Only the nearest neighbours are listed, so longer bonds may be left out."], "on_the_method": {"known_error": "Twenty donors' levels were 0.15 eV from measured ones on average, but the seven deeper than 0.1 eV were 0.4 off and the worst 1.4; formation energies were 0.5 eV off for Schottky and Frenkel pairs, nearly all in halides, and a like calculation of neutral oxygen vacancies was 0.8 eV off."}}, "run_times": {"this_property": ["Our DFT code, HSE06 single point with band energies (16 atoms, 48 k-points, bands at 9 k-points): 6.2 min on 16 vCPUs (Intel Xeon).", "Our DFT code, HSE06 single point (16 atoms, 48 k-points): 3.6 min on 16 vCPUs (Intel Xeon).", "Our DFT code, r²SCAN single point with band energies (16 atoms, 48 k-points, bands at 4 k-points): 32 s on 4 vCPUs (Intel Xeon).", "Our DFT code, r²SCAN DFPT Γ-point phonons, permittivity and Born charges with their ground state (16 atoms, 72 k-points, 7×7×7 k-mesh for the density and further k-points of its own for the field's response): 9.0 min on 16 vCPUs (Intel Xeon).", "Our DFT code, r²SCAN DFPT Γ-point phonons with their ground state (16 atoms, 6×6×6 k-mesh): 6.0 min on 16 vCPUs (Intel Xeon).", "pydefect, finite-size charge corrections, 11 runs: 2 to 4 s each on 4 vCPUs (AMD EPYC), summing to 33 s.", "Its runs, timed or not, include those on the perfect crystal, and any on an element, but not those behind its hull of competing phases."]}}